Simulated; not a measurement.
{"formula": "Li2CuO2", "space_group": "Immm", "property": "orbital make-up of the electronic states", "method": {"name": "r²SCAN+U (U = 3 eV on Cu), with Löwdin's projections of the states", "program": "our DFT code", "known_error": "In our tests on eleven compounds of Cr to Ni, VASP's U, which acts on other orbitals than our DFT code's, gave the d states 1 to 9 points more of the valence edge, in one made the lowest empty state another band's, and moved the d states' centre up by up to 0.4 eV and the anion's p down by up to 0.6 in the five where those were compared, while another choice of orbitals often changes a share by 10 to 60% of itself."}, "notes": ["Our DFT code projects the states on free atoms' orbitals, made orthogonal by Löwdin's method, and our own script averages over energy, so counts and shares are approximate.", "A shell's centre is the mean energy of the middle 80% of its filled states, over all its element's atoms, and its marks are the means around their 10% and 90% points. Its count includes its share of the bonds, so a formally empty shell has one too.", "What a shell has below the lowest energy that is counted, as in the 2s bands of N, O and F, is left out, so its count can be short.", "Energies are from the valence-band top, and states are counted down to −12 eV. A shell may have gaps between its marks, so its centre is a mean and needn't be a level. Weight in a distant band can pull a mark far out, and the centre too.", "The U lowers the filled states of the shell that it acts on and raises the empty ones, so these figures depend on its size.", "The shares of the highest filled and the lowest empty state are means over any states that are degenerate with them. Those within 0.3 eV can differ, since a flatter band nearby can outweigh that state.", "The rest of the states lies in shells that aren't named, such as most elements' outer s, or in no orbital, as between the atoms. Most metals' empty p shells aren't projected on, so their neighbours' counts and shares take in part of that weight.", "The remaining notes are on the crystal's structure and ground state.", "In our tests on ten oxides and oxychlorides of divalent Cu, the gap in r²SCAN with a U missed measured ones by 0.4 eV on average, and was from 1.0 too narrow to 0.4 too wide.", "r²SCAN+U can choose the wrong magnetic order, or give one to a crystal that really has none."], "caution": "The crystal's structure or ground state is in some doubt; see the notes after the results.", "structure": {"cell": {"a": 2.861, "b": 3.649, "c": 9.295}, "sites": [["Li", "4i", 0, 0, 0.2878], ["Cu", "2a", 0, 0, 0], ["O", "4j", 0.5, 0, 0.1436]], "relaxed_in": "r²SCAN+U (U = 3 eV on Cu)", "starting_structure": "a measured one from the Crystallography Open Database"}, "values": {"filled_shells": {"Cu 3d": {"electrons_per_atom": 9.2, "centre_eV": -4.0, "lower_mark_eV": -5.9, "upper_mark_eV": -2.0}, "O 2p": {"electrons_per_atom": 5.3, "centre_eV": -2.93, "lower_mark_eV": -5.4, "upper_mark_eV": -1.2}}, "shares_within_0.3_eV_of_the_valence_band_top_percent": {"O 2p": 77, "Cu 3d": 21, "the rest": 2}, "shares_within_0.3_eV_of_the_conduction_band_bottom_percent": {"Cu 3d": 61, "O 2p": 32, "the rest": 7}, "shares_of_the_highest_filled_state_percent": {"O 2p": 79, "Cu 3d": 20, "the rest": 2}, "shares_of_the_lowest_empty_state_percent": {"Cu 3d": 61, "O 2p": 30, "the rest": 9}}, "ground_state": {"method": "r²SCAN+U", "program": "our DFT code", "energy_above_hull_meV_per_atom": 0, "magnetic_order": "antiferromagnetic"}, "notes_on_the_results": {"notes": ["The remaining notes are on the crystal's structure and ground state.", "The electrons with a U may settle in several states, and this is the lowest that a search found in this cell."]}, "run_times": {"this_property": ["Our DFT code, r²SCAN+U single point with density of states (10 atoms, 189 k-points, 1,710-point k-mesh for the density of states, spin-polarised): 24 s on 16 vCPUs (AMD EPYC)."]}}